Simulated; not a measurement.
{"molecule": "HfF4(OMe2)", "what": "The cross section and rate for the ionisation of (dimethyl ether)tetrafluorohafnium by electrons, with its polarisability, in the gas", "formula": "C2H6F4HfO", "ligands": {"OMe2": "dimethyl ether"}, "about": "Each species is calculated as one molecule in vacuum, in its lowest form found. Molecules are chosen to fill series, and some have never been made.", "series": ["The ions of MF4(OMe2), in the gas", "The ions of Hf(OMe2)X4, in the gas", "The ions of HfF4L (L neutral), in the gas"], "method": {"structure": "The lowest form found of the neutral, a singlet, from starts that the learned potential OrbMol-v2 proposed. It was relaxed in ωB97X-D3(BJ), in PySCF.", "cross_section": "The binary-encounter-Bethe (BEB) model of Kim and Rudd (Phys. Rev. A 50, 3954), a formula with no fitted constant, on the binding and kinetic energies of Hartree–Fock orbitals from PySCF 2.15.1. Those are in def2-TZVP. The level with the largest share (98%) of the orbital that ωB97X-D3(BJ)'s ion lacks is moved to ωB97M-V's vertical ionisation energy, as is any that lies above that, and the others keep Hartree–Fock's energies, which are often too deep. The rates depend strongly on those levels, so they're rougher than the peak. It's the total over all the ions that a collision gives, but leaves out excitation followed by autoionisation. Orbitals of like energies are listed together. Atoms beyond Ne have that basis uncontracted, and SBKJC core potentials, after Huo and Kim (Chem. Phys. Lett. 319, 576). Ionisation from those cores is left out.", "on_G₀W₀'s_levels": "The same sum, on ωB97X-D3(BJ)'s orbitals in that basis, with their binding energies from PySCF's G₀W₀ (density-fitted, by analytic continuation), and with no level moved. Each estimates a band of the photoelectron spectrum, without spin–orbit coupling, though beyond about 20 eV a real band often breaks up into satellites. Levels that DFT puts deeper than 40 eV only keep DFT's energies, and are marked so. A level's make-up is Löwdin's, in the free atoms' orbitals.", "dipole_and_polarisability": "ωB97M-V without its VV10 term, in PySCF, with all electrons in x2c-TZVPPall and diffuse functions. The polarisability is the electronic part alone, from the dipole in small static fields."}, "checks_against_measurements": ["On 1 measured peak cross section of a transition metal's compound, BEB on Hartree–Fock's levels is off by 0.30 Å² (2.0%), but that is too few to judge. BEB on G₀W₀'s levels is off by 9.7%.", "The rates, and the cross sections away from the peak, aren't checked.", "On 23 measured first photoelectron bands of transition metals' compounds (mostly closed shells), G₀W₀ is off by a mean of 0.25 eV (2.6%) and at most 0.7 eV, which passes the limit of 5% that was set beforehand. Their deeper levels aren't checked.", "On 16 measured polarisabilities (of hydrides, halides, three metallocenes and OsO4), ωB97M-V is off by a mean of 0.31 Å³ (3.6%), which passes the limit of 6% that was set beforehand, as do its trends. It had no case like this one, so this counts as unchecked."], "vertical_ionisation_energy_eV": {"ωB97M-V": 11.75, "PBE0-D3(BJ)": 11.53, "r²SCAN-D4": 11.19, "B2GP-PLYP-D3(BJ)": 11.88}, "Hartree–Fock_orbitals_[binding_eV,kinetic_eV,electrons]": [[13.6, 52.2, 2, "moved to the ionisation energy"], [15.2, 47.8, 2], [15.5, 39.1, 2], [16.2, 33.2, 2], [16.4, 81.8, 4], [16.8, 81.0, 8], [17.4, 75.6, 6], [18.0, 78.7, 6], [19.0, 44.6, 2], [19.7, 40.7, 4], [25.3, 42.2, 2], [27.7, 40.7, 2], [39.3, 70.1, 2], [40.6, 100.9, 6], [41.9, 104.8, 2], [47.4, 49.2, 6], [83.1, 33.2, 2], [308.0, 436.0, 4], [561.7, 794.4, 2], [714.5, 1013.4, 8]], "BEB_cross_section_Å²": {"12 eV": 0.0156, "15 eV": 0.22, "20 eV": 1.79, "30 eV": 6.04, "50 eV": 10.6, "70 eV": 12.4, "100 eV": 13.2, "200 eV": 11.8, "500 eV": 7.66, "1000 eV": 4.83}, "its_peak": {"eV": 106, "Å²": 13.2}, "BEB_rate_coefficient_for_Maxwellian_electrons_m³_per_s": {"kT = 2 eV": {"value": 4.7e-17, "with_the_methods'_highest_and_lowest_ionisation_energies": [4.5e-17, 5.9e-17]}, "kT = 3 eV": {"value": 6.7e-16, "with_the_methods'_highest_and_lowest_ionisation_energies": [6.5e-16, 7.4e-16]}, "kT = 5 eV": {"value": 7.2e-15, "with_the_methods'_highest_and_lowest_ionisation_energies": [7.1e-15, 7.6e-15]}, "kT = 10 eV": {"value": 5.7e-14, "with_the_methods'_highest_and_lowest_ionisation_energies": [5.6e-14, 5.8e-14]}}, "on_G₀W₀'s_levels": {"G₀W₀_levels_[binding_eV,kinetic_eV,electrons,make-up]": [[12.2, 57.3, 2, "62% O 2p, 21% H 1s"], [14.0, 68.1, 2, "48% F 2p, 22% O 2p"], [14.1, 80.7, 4, "85% F 2p"], [14.5, 81.5, 8, "92% F 2p"], [14.8, 53.7, 2, "40% F 2p, 32% C 2p"], [15.3, 70.0, 6, "72% F 2p"], [15.5, 36.6, 2, "50% C 2p, 31% H 1s"], [15.7, 70.1, 2, "73% F 2p"], [15.7, 79.4, 4, "88% F 2p"], [17.8, 36.1, 2, "43% C 2p, 31% O 2p"], [17.8, 44.7, 2, "39% C 2p, 35% O 2p"], [18.2, 39.0, 2, "37% C 2p, 35% O 2p"], [22.8, 43.4, 2, "35% H 1s, 35% C 2s"], [24.9, 42.4, 2, "46% C 2s, 27% H 1s"], [33.8, 77.9, 2, "48% O 2s, 20% F 2s"], [35.2, 104.0, 6, "80% F 2s"], [36.0, 105.3, 2, "88% F 2s"], [42.6, 44.8, 6, "91% Hf 5p", "DFT's"], [74.4, 33.6, 2, "98% Hf 5s", "DFT's"], [281.8, 435.6, 4, "99% C 1s", "DFT's"], [525.1, 793.8, 2, "100% O 1s", "DFT's"], [672.9, 1012.9, 8, "100% F 1s", "DFT's"]], "BEB_cross_section_Å²": {"15 eV": 0.317, "20 eV": 3.02, "30 eV": 7.92, "50 eV": 12.9, "70 eV": 14.9, "100 eV": 15.6, "200 eV": 13.7, "500 eV": 8.77, "1000 eV": 5.51}, "its_peak": {"eV": 100, "Å²": 15.6}, "BEB_rate_coefficient_for_Maxwellian_electrons_m³_per_s": {"kT = 2 eV": 7.2e-17, "kT = 3 eV": 1e-15, "kT = 5 eV": 1e-14, "kT = 10 eV": 7.5e-14}, "agreement": "Its first level, at 12.20 eV, is 4% above ωB97M-V's vertical ionisation energy. Its peak is 18% above that on Hartree–Fock's levels, and its rate at kT = 3 eV is 56% above theirs."}, "in_ωB97M-V": {"dipole_moment_D": 5.63, "mean_polarisability_Å³": 9.85}, "atoms_in_ωB97X-D3(BJ)_Å": "Hf 0.000 0.000 0.000; F 0.795 0.637 1.637; F -0.203 -1.849 0.456; F -1.833 0.421 -0.416; F 1.180 -0.173 -1.513; C -0.307 2.687 -1.791; O 0.258 2.250 -0.548; C 1.518 2.876 -0.273; H -0.430 3.781 -1.771; H 0.350 2.395 -2.626; H -1.287 2.206 -1.890; H 1.386 3.969 -0.261; H 2.255 2.593 -1.042; H 1.843 2.529 0.715", "run_times": ["ωB97X-D3(BJ) relaxations of a neutral species, with its vibrations, and its single points in four functionals and with spin–orbit coupling, and its ions at that structure, its Hartree–Fock orbitals and its dipole in small fields, in PySCF (14 atoms): 1,073 s on 8 vCPUs (AMD EPYC).", "ωB97X-D3(BJ) single points of a neutral and its cation, with the neutral's Hartree–Fock orbitals and G0W0 levels, in PySCF (14 atoms): 112 s on 8 vCPUs (AMD EPYC)."]}